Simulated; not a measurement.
{"formula": "Sr3Pb3Cu3O8Cl", "space_group": "Pm", "property": "band gap", "method": {"name": "HSE06, without phonons or spin–orbit coupling", "program": "dft", "known_error": "In our tests on nine magnetic oxides of copper, HSE06's gap was always wider than the measured one, by 1.4 eV on average."}, "notes": ["Whether the gap is direct is judged in the zone of the magnetic cell, which is twice as large as the crystal's primitive cell and folds its bands.", "Spin–orbit coupling, which is left out, may narrow or close this gap.", "In our tests on 186 insulators with lead, it took 0.3 eV off the gap in the median, and up to 1.4.", "HSE06 with spin–orbit coupling isn't set up here for magnets.", "The remaining notes are on the crystal's structure and ground state.", "r²SCAN binds monovalent Cu in oxides too weakly against divalent Cu and the metal, by about 0.1 eV for each Cu atom in our test against measurement. So it makes Cu₂O unstable against CuO and Cu, though the real one is stable.", "Without a U, r²SCAN+rVV10 can turn an insulating oxide or halide with moments into a metal.", "r²SCAN+rVV10 can give a metal moments that are too large, or that the real one lacks, and can choose the wrong order."], "structure": {"cell": {"a": 3.842, "b": 3.815, "c": 19.576, "beta": 90.95}, "sites": [["Sr", "1a", 0, 0, 0], ["Sr", "1a", 0.0329, 0, 0.378], ["Sr", "1a", 0.0487, 0, 0.5541], ["Pb", "1a", 0.0159, 0, 0.178], ["Pb", "1b", 0.5179, 0.5, 0.867], ["Pb", "1b", 0.5329, 0.5, 0.6902], ["Cu", "1a", 0.0263, 0, 0.7801], ["Cu", "1b", 0.5085, 0.5, 0.0932], ["Cu", "1b", 0.5405, 0.5, 0.4656], ["O", "1a", 0.1299, 0, 0.6887], ["O", "1a", 0.5099, 0, 0.1065], ["O", "1a", 0.5395, 0, 0.4564], ["O", "1a", 0.9228, 0, 0.8722], ["O", "1b", 0.0096, 0.5, 0.1056], ["O", "1b", 0.0398, 0.5, 0.4573], ["O", "1b", 0.496, 0.5, 0.9786], ["O", "1b", 0.5522, 0.5, 0.5818], ["Cl", "1b", 0.526, 0.5, 0.2962]], "relaxed_in": "r²SCAN+rVV10", "starting_structure": "a calculated one from the Materials Project"}, "values": {"band_gap_eV": 0.08, "gap_type": "indirect", "least_direct_gap_eV": 0.68, "band_gap_with_spin_orbit_eV": null, "sizes_of_the_largest_moments_within_atomic_spheres_μB": {"Cu": 0.7}}, "ground_state": {"method": "r²SCAN+rVV10", "program": "dft", "energy_above_hull_meV_per_atom": 24, "band_gap_eV": 0.0, "band_gap_with_spin_orbit_eV": 0.0, "magnetic_order": "antiferromagnetic"}, "run_times": {"this_property": ["HSE06 single point with band energies, 3 runs (36 atoms, 32 k-points, spin-polarised): from 1.9 min to 2.2 min (both of those: bands at 3 k-points) on 32 vCPUs (AMD EPYC), summing to 6.2 min.", "PBEsol+U single point, 2 runs (36 atoms, 9 k-points, spin-polarised): 19 to 21 s each on 4 vCPUs (AMD EPYC).", "PBEsol+U search for the lowest filling of the orbitals (36 atoms, 9 k-points, spin-polarised, light settings): 11 min on 4 vCPUs (AMD EPYC).", "Together these used 4.0 vCPU-hours."]}}